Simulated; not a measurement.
{"material": "amorphous Hf₀.₈Ga₀.₂O₁.₉ on 4H-SiC", "family": "amorphous insulators on GaN and silicon carbide", "design": {"channel": "4H-SiC", "host": "Hf", "guest": "Ga", "share": 0.2, "nitrogen": 0}, "what": "one periodic stack of amorphous Hf₀.₈Ga₀.₂O₁.₉ and 4H-SiC(0001), with two interfaces", "formula": "Ga6Hf24C120H24O69Si120", "method": "Quenched from the melt with the learned potential PET-MAD, and partly relaxed in r²SCAN with the channel's inner planes held. The barriers use this stack's line-up, HSE06 edges for the channel, and dielectric-dependent PBE0 edges for the vibrating glass. The channel is two mirrored halves, whose backs are capped with hydrogen and face each other across a gap.", "check_against_measurements": {"summary": "Barriers for holes were compared with 18 photoemission values from three groups, mostly of simple oxides on GaN. A change of insulator within one group's values was 0.63 eV off, against 1.03 eV for predicting no change, but among the metal oxides alone it was hardly better than predicting no change. Barriers for electrons failed the same check (1.6 eV off, no better than no change), and oxynitrides, the interface's own dipole and the other properties are unchecked.", "properties": {"barrier for holes": {"bar": "missed, with an error in a change of 0.63 eV, where 0.5 was allowed and predicting no change gives 1.03", "least_change_taken_as_resolved": "0.65 eV"}}, "failed": {"barrier for electrons": "an error in a change of 1.63 eV, against a bar of 0.50 and 1.60 for predicting no change"}}, "known_limit": "Against 12 measured cases on GaN and SiC, ten of this method's conduction edges were within about 0.8 eV, as often high as low. MgO's was about 3 eV too low, and that of an oxide of Al and Ti 1.5 eV too high. So a change in the barrier for electrons between insulators was no better than predicting none.", "caveats": ["By our own rule, a cell is partly crystallised if its cations' strongest Bragg peak is over half a perfect crystal's. Glassy ones have 0.15 to 0.4 of it, and some lie between.", "The hybrid's gaps of these glasses can miss those of real films by about 2 eV either way. Silica's is 9.9 eV against a measured 8.9 (Afanas'ev and Stesmans, 2000), and MgO's barriers on GaN are 2.3 eV for holes and 0.1 for electrons, against a measured 1.2 and 2.8 (Supardan and colleagues, 2019)."], "against_photoemission": "This very pair wasn't compared. In the check's HfO₂ on 4H-SiC, the insulator's conduction edge over the channel's valence edge is 0.23 eV above one group's measured value, and the barrier for holes is 0.57 eV above one group's measured value. This design may miss by another amount.", "quench_ps": 13.8, "partly_crystallised": false, "strongest_bragg_peak_of_the_cations": 0.494, "barriers_ev": {"electrons": 0.712, "holes": 1.871}, "r2scan_gap_at_one_k_point_ev": 3.1, "largest_force_left_ev_angstrom": 0.067, "structure_from_learned_potential": {"lattice_angstrom": [[9.228, 5.328, 0.0], [-9.228, 5.328, 0.0], [0.0, 0.0, 41.825]], "sites_fractional": [["Si", 0.9979, 0.5007, 0.6545], ["Si", 0.1672, 0.8328, 0.6549], ["Si", 0.9991, 0.0042, 0.6548], ["Si", 0.1662, 0.3351, 0.6547], ["Si", 0.3391, 0.6716, 0.655], ["Si", 0.3335, 0.1616, 0.6569], ["Si", 0.498, 0.4979, 0.6565], ["Si", 0.669, 0.8352, 0.6556], ["Si", 0.5042, 0.0017, 0.6559], ["Si", 0.6685, 0.3353, 0.6548], ["Si", 0.8329, 0.6651, 0.6548], ["Si", 0.8349, 0.168, 0.6554], ["C", 0.1689, 0.6668, 0.6404], ["C", 0.3357, 0.9985, 0.6405], ["C", 0.1689, 0.1684, 0.641], ["C", 0.334, 0.5014, 0.6408], ["C", 0.5034, 0.8365, 0.6402], ["C", 0.4988, 0.3319, 0.6413], ["C", 0.6651, 0.6654, 0.6409], ["C", 0.8331, 0.0019, 0.6396], ["C", 0.6684, 0.1683, 0.6407], ["C", 0.8322, 0.5006, 0.639], ["C", 0.9997, 0.8353, 0.6406], ["C", 0.9999, 0.3338, 0.6401], ["Si", 0.1672, 0.6667, 0.5952], ["Si", 0.334, 0.9998, 0.5953], ["Si", 0.1673, 0.1669, 0.5954], ["Si", 0.3335, 0.5002, 0.5952], ["Si", 0.5005, 0.8341, 0.5951], ["Si", 0.4996, 0.3331, 0.5956], ["Si", 0.6661, 0.6662, 0.5954], ["Si", 0.8331, 0.0003, 0.5949], ["Si", 0.6669, 0.1668, 0.5952], ["Si", 0.8328, 0.5001, 0.5946], ["Si", 0.9997, 0.8337, 0.5952], ["Si", 0.9998, 0.3331, 0.595], ["C", 0.1667, 0.5, 0.5801], ["C", 0.3333, 0.8333, 0.5801], ["C", 0.1667, 1.0, 0.5801], ["C", 0.3333, 0.3333, 0.5801], ["C", 0.5, 0.6667, 0.5801], ["C", 0.5, 0.1667, 0.5801], ["C", 0.6667, 0.5, 0.5801], ["C", 0.8333, 0.8333, 0.5801], ["C", 0.6667, 1.0, 0.5801], ["C", 0.8333, 0.3333, 0.5801], ["C", 0.0, 0.6667, 0.5801], ["C", 0.0, 0.1667, 0.5801], ["Si", 0.1667, 0.5, 0.5348], ["Si", 0.3333, 0.8333, 0.5348], ["Si", 0.1667, 1.0, 0.5348], ["Si", 0.3333, 0.3333, 0.5348], ["Si", 0.5, 0.6667, 0.5348], ["Si", 0.5, 0.1667, 0.5348], ["Si", 0.6667, 0.5, 0.5348], ["Si", 0.8333, 0.8333, 0.5348], ["Si", 0.6667, 1.0, 0.5348], ["Si", 0.8333, 0.3333, 0.5348], ["Si", 0.0, 0.6667, 0.5348], ["Si", 0.0, 0.1667, 0.5348], ["C", 0.1667, 0.6667, 0.5197], ["C", 0.3333, 0.0, 0.5197], ["C", 0.1667, 0.1667, 0.5197], ["C", 0.3333, 0.5, 0.5197], ["C", 0.5, 0.8333, 0.5197], ["C", 0.5, 0.3333, 0.5197], ["C", 0.6667, 0.6667, 0.5197], ["C", 0.8333, 0.0, 0.5197], ["C", 0.6667, 0.1667, 0.5197], ["C", 0.8333, 0.5, 0.5197], ["C", 0.0, 0.8333, 0.5197], ["C", 0.0, 0.3333, 0.5197], ["Si", 0.1667, 0.6667, 0.4746], ["Si", 0.3333, 0.0, 0.4746], ["Si", 0.1667, 0.1667, 0.4746], ["Si", 0.3333, 0.5, 0.4746], ["Si", 0.5, 0.8333, 0.4746], ["Si", 0.5, 0.3333, 0.4746], ["Si", 0.6667, 0.6667, 0.4746], ["Si", 0.8333, 0.0, 0.4746], ["Si", 0.6667, 0.1667, 0.4746], ["Si", 0.8333, 0.5, 0.4746], ["Si", 0.0, 0.8333, 0.4746], ["Si", 0.0, 0.3333, 0.4746], ["C", 1.0, 0.5, 0.4597], ["C", 0.1667, 0.8333, 0.4597], ["C", 0.0, 0.0, 0.4597], ["C", 0.1667, 0.3333, 0.4597], ["C", 0.3333, 0.6667, 0.4597], ["C", 0.3333, 0.1667, 0.4597], ["C", 0.5, 0.5, 0.4597], ["C", 0.6667, 0.8333, 0.4597], ["C", 0.5, 1.0, 0.4597], ["C", 0.6667, 0.3333, 0.4597], ["C", 0.8333, 0.6667, 0.4597], ["C", 0.8333, 0.1667, 0.4597], ["Si", 1.0, 0.5, 0.4144], ["Si", 0.1667, 0.8333, 0.4144], ["Si", 0.0, 0.0, 0.4144], ["Si", 0.1667, 0.3333, 0.4144], ["Si", 0.3333, 0.6667, 0.4144], ["Si", 0.3333, 0.1667, 0.4144], ["Si", 0.5, 0.5, 0.4144], ["Si", 0.6667, 0.8333, 0.4144], ["Si", 0.5, 1.0, 0.4144], ["Si", 0.6667, 0.3333, 0.4144], ["Si", 0.8333, 0.6667, 0.4144], ["Si", 0.8333, 0.1667, 0.4144], ["C", 0.1667, 0.6667, 0.3993], ["C", 0.3333, 0.0, 0.3993], ["C", 0.1667, 0.1667, 0.3993], ["C", 0.3333, 0.5, 0.3993], ["C", 0.5, 0.8333, 0.3993], ["C", 0.5, 0.3333, 0.3993], ["C", 0.6667, 0.6667, 0.3993], ["C", 0.8333, 0.0, 0.3993], ["C", 0.6667, 0.1667, 0.3993], ["C", 0.8333, 0.5, 0.3993], ["C", 0.0, 0.8333, 0.3993], ["C", 0.0, 0.3333, 0.3993], ["H", 0.1667, 0.6667, 0.3737], ["H", 0.3333, 0.0, 0.3737], ["H", 0.1667, 0.1667, 0.3737], ["H", 0.3333, 0.5, 0.3737], ["H", 0.5, 0.8333, 0.3737], ["H", 0.5, 0.3333, 0.3737], ["H", 0.6667, 0.6667, 0.3737], ["H", 0.8333, 0.0, 0.3737], ["H", 0.6667, 0.1667, 0.3737], ["H", 0.8333, 0.5, 0.3737], ["H", 0.0, 0.8333, 0.3737], ["H", 0.0, 0.3333, 0.3737], ["Si", 0.9995, 0.504, 0.0011], ["Si", 0.1672, 0.8362, 0.9998], ["Si", 0.9996, 0.0025, 0.9994], ["Si", 0.1717, 0.3373, 0.9984], ["Si", 0.3293, 0.6652, 0.0007], ["Si", 0.3334, 0.1659, 0.0004], ["Si", 0.5108, 0.5023, 0.9962], ["Si", 0.6628, 0.8335, 0.0008], ["Si", 0.4979, 0.998, 0.9999], ["Si", 0.6677, 0.3291, 0.9997], ["Si", 0.8356, 0.6712, 1.0], ["Si", 0.8336, 0.1682, 0.0006], ["C", 0.1655, 0.6695, 0.0156], ["C", 0.3334, 0.0001, 0.0152], ["C", 0.1672, 0.1696, 0.0142], ["C", 0.34, 0.501, 0.0129], ["C", 0.4968, 0.8325, 0.0153], ["C", 0.5023, 0.3344, 0.0134], ["C", 0.6681, 0.6683, 0.0143], ["C", 0.8322, 0.0002, 0.0148], ["C", 0.6653, 0.1642, 0.0154], ["C", 0.8311, 0.5007, 0.0149], ["C", 0.0016, 0.8366, 0.0148], ["C", 0.0041, 0.337, 0.0142], ["Si", 0.1663, 0.6675, 0.0605], ["Si", 0.3333, 0.9997, 0.0603], ["Si", 0.1665, 0.1674, 0.0599], ["Si", 0.335, 0.4998, 0.0593], ["Si", 0.4993, 0.8333, 0.0604], ["Si", 0.5004, 0.334, 0.0595], ["Si", 0.6664, 0.6664, 0.0599], ["Si", 0.8331, 0.9999, 0.0601], ["Si", 0.6662, 0.1661, 0.0603], ["Si", 0.8326, 0.5001, 0.0602], ["Si", 0.0004, 0.834, 0.0601], ["Si", 0.0013, 0.334, 0.0599], ["C", 0.1667, 0.5, 0.0751], ["C", 0.3333, 0.8333, 0.0751], ["C", 0.1667, 1.0, 0.0751], ["C", 0.3333, 0.3333, 0.0751], ["C", 0.5, 0.6667, 0.0751], ["C", 0.5, 0.1667, 0.0751], ["C", 0.6667, 0.5, 0.0751], ["C", 0.8333, 0.8333, 0.0751], ["C", 0.6667, 1.0, 0.0751], ["C", 0.8333, 0.3333, 0.0751], ["C", 0.0, 0.6667, 0.0751], ["C", 0.0, 0.1667, 0.0751], ["Si", 0.1667, 0.5, 0.1204], ["Si", 0.3333, 0.8333, 0.1204], ["Si", 0.1667, 1.0, 0.1204], ["Si", 0.3333, 0.3333, 0.1204], ["Si", 0.5, 0.6667, 0.1204], ["Si", 0.5, 0.1667, 0.1204], ["Si", 0.6667, 0.5, 0.1204], ["Si", 0.8333, 0.8333, 0.1204], ["Si", 0.6667, 1.0, 0.1204], ["Si", 0.8333, 0.3333, 0.1204], ["Si", 0.0, 0.6667, 0.1204], ["Si", 0.0, 0.1667, 0.1204], ["C", 0.1667, 0.6667, 0.1355], ["C", 0.3333, 0.0, 0.1355], ["C", 0.1667, 0.1667, 0.1355], ["C", 0.3333, 0.5, 0.1355], ["C", 0.5, 0.8333, 0.1355], ["C", 0.5, 0.3333, 0.1355], ["C", 0.6667, 0.6667, 0.1355], ["C", 0.8333, 0.0, 0.1355], ["C", 0.6667, 0.1667, 0.1355], ["C", 0.8333, 0.5, 0.1355], ["C", 0.0, 0.8333, 0.1355], ["C", 0.0, 0.3333, 0.1355], ["Si", 0.1667, 0.6667, 0.1806], ["Si", 0.3333, 0.0, 0.1806], ["Si", 0.1667, 0.1667, 0.1806], ["Si", 0.3333, 0.5, 0.1806], ["Si", 0.5, 0.8333, 0.1806], ["Si", 0.5, 0.3333, 0.1806], ["Si", 0.6667, 0.6667, 0.1806], ["Si", 0.8333, 0.0, 0.1806], ["Si", 0.6667, 0.1667, 0.1806], ["Si", 0.8333, 0.5, 0.1806], ["Si", 0.0, 0.8333, 0.1806], ["Si", 0.0, 0.3333, 0.1806], ["C", 1.0, 0.5, 0.1955], ["C", 0.1667, 0.8333, 0.1955], ["C", 0.0, 0.0, 0.1955], ["C", 0.1667, 0.3333, 0.1955], ["C", 0.3333, 0.6667, 0.1955], ["C", 0.3333, 0.1667, 0.1955], ["C", 0.5, 0.5, 0.1955], ["C", 0.6667, 0.8333, 0.1955], ["C", 0.5, 1.0, 0.1955], ["C", 0.6667, 0.3333, 0.1955], ["C", 0.8333, 0.6667, 0.1955], ["C", 0.8333, 0.1667, 0.1955], ["Si", 1.0, 0.5, 0.2408], ["Si", 0.1667, 0.8333, 0.2408], ["Si", 0.0, 0.0, 0.2408], ["Si", 0.1667, 0.3333, 0.2408], ["Si", 0.3333, 0.6667, 0.2408], ["Si", 0.3333, 0.1667, 0.2408], ["Si", 0.5, 0.5, 0.2408], ["Si", 0.6667, 0.8333, 0.2408], ["Si", 0.5, 1.0, 0.2408], ["Si", 0.6667, 0.3333, 0.2408], ["Si", 0.8333, 0.6667, 0.2408], ["Si", 0.8333, 0.1667, 0.2408], ["C", 0.1667, 0.6667, 0.2559], ["C", 0.3333, 0.0, 0.2559], ["C", 0.1667, 0.1667, 0.2559], ["C", 0.3333, 0.5, 0.2559], ["C", 0.5, 0.8333, 0.2559], ["C", 0.5, 0.3333, 0.2559], ["C", 0.6667, 0.6667, 0.2559], ["C", 0.8333, 0.0, 0.2559], ["C", 0.6667, 0.1667, 0.2559], ["C", 0.8333, 0.5, 0.2559], ["C", 0.0, 0.8333, 0.2559], ["C", 0.0, 0.3333, 0.2559], ["H", 0.1667, 0.6667, 0.2815], ["H", 0.3333, 0.0, 0.2815], ["H", 0.1667, 0.1667, 0.2815], ["H", 0.3333, 0.5, 0.2815], ["H", 0.5, 0.8333, 0.2815], ["H", 0.5, 0.3333, 0.2815], ["H", 0.6667, 0.6667, 0.2815], ["H", 0.8333, 0.0, 0.2815], ["H", 0.6667, 0.1667, 0.2815], ["H", 0.8333, 0.5, 0.2815], ["H", 0.0, 0.8333, 0.2815], ["H", 0.0, 0.3333, 0.2815], ["O", 0.9825, 0.5049, 0.6923], ["O", 0.6706, 0.8257, 0.8006], ["O", 0.4478, 0.7031, 0.9132], ["Hf", 0.0512, 0.5071, 0.8551], ["Hf", 0.6825, 0.1786, 0.7293], ["Hf", 0.2312, 0.9983, 0.7324], ["O", 0.1643, 0.5719, 0.7368], ["O", 0.9282, 0.9801, 0.8552], ["O", 0.9139, 0.7902, 0.9048], ["O", 0.5899, 0.9926, 0.7564], ["O", 0.8714, 0.4106, 0.8158], ["O", 0.6622, 0.5252, 0.8027], ["O", 0.5182, 0.0779, 0.8336], ["O", 0.625, 0.619, 0.8874], ["O", 0.5827, 0.2661, 0.7507], ["O", 0.0553, 0.506, 0.9065], ["Hf", 0.004, 0.1841, 0.7287], ["Hf", 0.0231, 0.8533, 0.862], ["O", 0.3613, 0.8259, 0.8109], ["O", 0.3017, 0.6477, 0.9625], ["O", 0.878, 0.9932, 0.7547], ["Hf", 0.2398, 0.6708, 0.7806], ["O", 0.8432, 0.6862, 0.9604], ["Hf", 0.5558, 0.6169, 0.7871], ["O", 0.7941, 0.0945, 0.8192], ["Ga", 0.4519, 0.8454, 0.7261], ["Hf", 0.0265, 0.6505, 0.7273], ["O", 0.9333, 0.8059, 0.8141], ["Hf", 0.8327, 0.8316, 0.7229], ["O", 0.416, 0.5512, 0.8224], ["Hf", 0.8687, 0.5869, 0.8015], ["O", 0.3292, 0.1367, 0.6953], ["O", 0.7391, 0.201, 0.8938], ["O", 0.1809, 0.3419, 0.9573], ["Hf", 0.5802, 0.96, 0.8061], ["Hf", 0.6302, 0.453, 0.7303], ["O", 0.1675, 0.1472, 0.7429], ["O", 0.23, 0.9536, 0.8456], ["Hf", 0.8391, 0.1053, 0.8743], ["O", 0.6809, 0.6622, 0.7459], ["O", 0.8306, 0.5263, 0.75], ["Ga", 0.0872, 0.156, 0.933], ["O", 0.67, 0.3341, 0.6943], ["O", 0.9986, 0.006, 0.9604], ["Hf", 0.8882, 0.9615, 0.8056], ["Ga", 0.3309, 0.2691, 0.8795], ["O", 0.3675, 0.6822, 0.6945], ["O", 0.8315, 0.6616, 0.6944], ["Hf", 0.9936, 0.6714, 0.9285], ["O", 0.4857, 0.4869, 0.6962], ["O", 0.8004, 0.4872, 0.9148], ["O", 0.6719, 0.3147, 0.9603], ["O", 0.1425, 0.5028, 0.8113], ["Hf", 0.3555, 0.8659, 0.8619], ["O", 0.9834, 0.2164, 0.9097], ["O", 0.4504, 0.9684, 0.9025], ["O", 0.0627, 0.1662, 0.8035], ["O", 0.4273, 0.4288, 0.7569], ["O", 0.3163, 0.4309, 0.8902], ["O", 0.3003, 0.8559, 0.7459], ["O", 0.987, 0.0155, 0.694], ["O", 0.7246, 0.9275, 0.9071], ["Hf", 0.3145, 0.0163, 0.9273], ["Hf", 0.9687, 0.3006, 0.8], ["O", 0.1863, 0.1014, 0.9029], ["O", 0.1643, 0.8387, 0.9595], ["O", 0.1667, 0.823, 0.8984], ["Ga", 0.3715, 0.1044, 0.8213], ["O", 0.6799, 0.8404, 0.6945], ["O", 0.0218, 0.8448, 0.7392], ["O", 0.1523, 0.3554, 0.76], ["Ga", 0.6046, 0.3978, 0.9297], ["Hf", 0.4682, 0.6373, 0.8659], ["O", 0.2645, 0.6467, 0.8667], ["O", 0.4282, 0.6848, 0.7561], ["O", 0.5231, 0.0062, 0.696], ["O", 0.9885, 0.2986, 0.8516], ["O", 0.1619, 0.3397, 0.6948], ["Hf", 0.2498, 0.526, 0.9241], ["O", 0.5443, 0.51, 0.9559], ["O", 0.5438, 0.8515, 0.8531], ["O", 0.4834, 0.9858, 0.9602], ["Hf", 0.2618, 0.2588, 0.784], ["O", 0.4671, 0.2529, 0.9045], ["O", 0.6448, 0.8243, 0.9618], ["Hf", 0.31, 0.5013, 0.7262], ["O", 0.8397, 0.1732, 0.6952], ["O", 0.3396, 0.2517, 0.8348], ["Ga", 0.5534, 0.8993, 0.9296], ["O", 0.329, 0.1533, 0.9617], ["O", 0.3102, 0.097, 0.78], ["Hf", 0.8548, 0.322, 0.9288], ["O", 0.9915, 0.5132, 0.962], ["O", 0.8321, 0.1784, 0.9622], ["O", 0.9739, 0.6444, 0.8505], ["O", 0.1637, 0.8274, 0.6937], ["Hf", 0.721, 0.7441, 0.9243], ["O", 0.87, 0.245, 0.755], ["O", 0.0627, 0.6804, 0.7786]]}, "structure_after_r2scan": {"lattice_angstrom": [[9.228, 5.328, 0.0], [-9.228, 5.328, 0.0], [0.0, 0.0, 41.825]], "sites_fractional": [["Si", 0.9984, 0.5002, 0.6545], ["Si", 0.1674, 0.832, 0.6548], ["Si", 0.9994, 0.0032, 0.6548], ["Si", 0.1665, 0.3341, 0.6548], ["Si", 0.3388, 0.6706, 0.6551], ["Si", 0.3338, 0.1611, 0.6569], ["Si", 0.4986, 0.4975, 0.6566], ["Si", 0.669, 0.8342, 0.6557], ["Si", 0.5042, 0.001, 0.6559], ["Si", 0.6689, 0.3345, 0.6549], ["Si", 0.8329, 0.6642, 0.6547], ["Si", 0.8353, 0.1673, 0.6554], ["C", 0.169, 0.6662, 0.6404], ["C", 0.3358, 0.9981, 0.6405], ["C", 0.1692, 0.1677, 0.6411], ["C", 0.3341, 0.5006, 0.641], ["C", 0.5035, 0.8357, 0.6404], ["C", 0.4993, 0.3315, 0.6414], ["C", 0.6654, 0.6649, 0.641], ["C", 0.8332, 0.0009, 0.6398], ["C", 0.6687, 0.1677, 0.6408], ["C", 0.8326, 0.4998, 0.6391], ["C", 1.0, 0.8345, 0.6408], ["C", 0.0005, 0.3333, 0.6402], ["Si", 0.1673, 0.6666, 0.5952], ["Si", 0.334, 0.9996, 0.5953], ["Si", 0.1673, 0.1668, 0.5954], ["Si", 0.3335, 0.5001, 0.5953], ["Si", 0.5006, 0.834, 0.5952], ["Si", 0.4997, 0.333, 0.5957], ["Si", 0.6661, 0.666, 0.5955], ["Si", 0.833, 0.0001, 0.595], ["Si", 0.6669, 0.1666, 0.5953], ["Si", 0.8328, 0.4999, 0.5947], ["Si", 0.9997, 0.8335, 0.5953], ["Si", 0.9999, 0.3331, 0.5951], ["C", 0.1667, 0.5, 0.5801], ["C", 0.3333, 0.8333, 0.5801], ["C", 0.1667, 1.0, 0.5801], ["C", 0.3333, 0.3333, 0.5801], ["C", 0.5, 0.6667, 0.5801], ["C", 0.5, 0.1667, 0.5801], ["C", 0.6667, 0.5, 0.5801], ["C", 0.8333, 0.8333, 0.5801], ["C", 0.6667, 1.0, 0.5801], ["C", 0.8333, 0.3333, 0.5801], ["C", 0.0, 0.6667, 0.5801], ["C", 0.0, 0.1667, 0.5801], ["Si", 0.1667, 0.5, 0.5348], ["Si", 0.3333, 0.8333, 0.5348], ["Si", 0.1667, 1.0, 0.5348], ["Si", 0.3333, 0.3333, 0.5348], ["Si", 0.5, 0.6667, 0.5348], ["Si", 0.5, 0.1667, 0.5348], ["Si", 0.6667, 0.5, 0.5348], ["Si", 0.8333, 0.8333, 0.5348], ["Si", 0.6667, 1.0, 0.5348], ["Si", 0.8333, 0.3333, 0.5348], ["Si", 0.0, 0.6667, 0.5348], ["Si", 0.0, 0.1667, 0.5348], ["C", 0.1667, 0.6667, 0.5197], ["C", 0.3333, 0.0, 0.5197], ["C", 0.1667, 0.1667, 0.5197], ["C", 0.3333, 0.5, 0.5197], ["C", 0.5, 0.8333, 0.5197], ["C", 0.5, 0.3333, 0.5197], ["C", 0.6667, 0.6667, 0.5197], ["C", 0.8333, 0.0, 0.5197], ["C", 0.6667, 0.1667, 0.5197], ["C", 0.8333, 0.5, 0.5197], ["C", 0.0, 0.8333, 0.5197], ["C", 0.0, 0.3333, 0.5197], ["Si", 0.1667, 0.6667, 0.4746], ["Si", 0.3333, 0.0, 0.4746], ["Si", 0.1667, 0.1667, 0.4746], ["Si", 0.3333, 0.5, 0.4746], ["Si", 0.5, 0.8333, 0.4746], ["Si", 0.5, 0.3333, 0.4746], ["Si", 0.6667, 0.6667, 0.4746], ["Si", 0.8333, 0.0, 0.4746], ["Si", 0.6667, 0.1667, 0.4746], ["Si", 0.8333, 0.5, 0.4746], ["Si", 0.0, 0.8333, 0.4746], ["Si", 0.0, 0.3333, 0.4746], ["C", 1.0, 0.5, 0.4597], ["C", 0.1667, 0.8333, 0.4597], ["C", 0.0, 0.0, 0.4597], ["C", 0.1667, 0.3333, 0.4597], ["C", 0.3333, 0.6667, 0.4597], ["C", 0.3333, 0.1667, 0.4597], ["C", 0.5, 0.5, 0.4597], ["C", 0.6667, 0.8333, 0.4597], ["C", 0.5, 1.0, 0.4597], ["C", 0.6667, 0.3333, 0.4597], ["C", 0.8333, 0.6667, 0.4597], ["C", 0.8333, 0.1667, 0.4597], ["Si", 1.0, 0.5, 0.4144], ["Si", 0.1667, 0.8333, 0.4144], ["Si", 0.0, 0.0, 0.4144], ["Si", 0.1667, 0.3333, 0.4144], ["Si", 0.3333, 0.6667, 0.4144], ["Si", 0.3333, 0.1667, 0.4144], ["Si", 0.5, 0.5, 0.4144], ["Si", 0.6667, 0.8333, 0.4144], ["Si", 0.5, 1.0, 0.4144], ["Si", 0.6667, 0.3333, 0.4144], ["Si", 0.8333, 0.6667, 0.4144], ["Si", 0.8333, 0.1667, 0.4144], ["C", 0.1667, 0.6667, 0.3993], ["C", 0.3333, 0.0, 0.3993], ["C", 0.1667, 0.1667, 0.3993], ["C", 0.3333, 0.5, 0.3993], ["C", 0.5, 0.8333, 0.3993], ["C", 0.5, 0.3333, 0.3993], ["C", 0.6667, 0.6667, 0.3993], ["C", 0.8333, 0.0, 0.3993], ["C", 0.6667, 0.1667, 0.3993], ["C", 0.8333, 0.5, 0.3993], ["C", 0.0, 0.8333, 0.3993], ["C", 0.0, 0.3333, 0.3993], ["H", 0.1667, 0.6667, 0.3737], ["H", 0.3333, 0.0, 0.3737], ["H", 0.1667, 0.1667, 0.3737], ["H", 0.3333, 0.5, 0.3737], ["H", 0.5, 0.8333, 0.3737], ["H", 0.5, 0.3333, 0.3737], ["H", 0.6667, 0.6667, 0.3737], ["H", 0.8333, 0.0, 0.3737], ["H", 0.6667, 0.1667, 0.3737], ["H", 0.8333, 0.5, 0.3737], ["H", 0.0, 0.8333, 0.3737], ["H", 0.0, 0.3333, 0.3737], ["Si", 0.9982, 0.5024, 0.001], ["Si", 0.1661, 0.8348, 0.9999], ["Si", 0.9977, 0.0009, 0.9994], ["Si", 0.1706, 0.3355, 0.9988], ["Si", 0.3277, 0.6626, 0.001], ["Si", 0.3315, 0.1641, 0.0004], ["Si", 0.5087, 0.5004, 0.9968], ["Si", 0.6618, 0.8323, 0.0008], ["Si", 0.4964, 0.9965, 0.0], ["Si", 0.6658, 0.3282, 0.9995], ["Si", 0.8347, 0.67, 0.0001], ["Si", 0.8315, 0.1669, 0.0003], ["C", 0.1643, 0.668, 0.0157], ["C", 0.3324, 0.9989, 0.0153], ["C", 0.1656, 0.1676, 0.0144], ["C", 0.3385, 0.4993, 0.0135], ["C", 0.4956, 0.8308, 0.0152], ["C", 0.5004, 0.3322, 0.0137], ["C", 0.6673, 0.6675, 0.0144], ["C", 0.831, 0.9994, 0.0147], ["C", 0.664, 0.1633, 0.0153], ["C", 0.83, 0.4995, 0.0148], ["C", 0.0005, 0.8356, 0.0148], ["C", 0.0025, 0.3353, 0.0141], ["Si", 0.1661, 0.6672, 0.0604], ["Si", 0.3331, 0.9995, 0.0602], ["Si", 0.1661, 0.1669, 0.0598], ["Si", 0.3348, 0.4994, 0.0594], ["Si", 0.4991, 0.833, 0.0603], ["Si", 0.5002, 0.3335, 0.0595], ["Si", 0.6664, 0.6663, 0.0599], ["Si", 0.8329, 0.9998, 0.06], ["Si", 0.6658, 0.1658, 0.0602], ["Si", 0.8323, 0.4998, 0.06], ["Si", 0.0002, 0.8338, 0.06], ["Si", 0.0009, 0.3337, 0.0598], ["C", 0.1667, 0.5, 0.0751], ["C", 0.3333, 0.8333, 0.0751], ["C", 0.1667, 1.0, 0.0751], ["C", 0.3333, 0.3333, 0.0751], ["C", 0.5, 0.6667, 0.0751], ["C", 0.5, 0.1667, 0.0751], ["C", 0.6667, 0.5, 0.0751], ["C", 0.8333, 0.8333, 0.0751], ["C", 0.6667, 1.0, 0.0751], ["C", 0.8333, 0.3333, 0.0751], ["C", 0.0, 0.6667, 0.0751], ["C", 0.0, 0.1667, 0.0751], ["Si", 0.1667, 0.5, 0.1204], ["Si", 0.3333, 0.8333, 0.1204], ["Si", 0.1667, 1.0, 0.1204], ["Si", 0.3333, 0.3333, 0.1204], ["Si", 0.5, 0.6667, 0.1204], ["Si", 0.5, 0.1667, 0.1204], ["Si", 0.6667, 0.5, 0.1204], ["Si", 0.8333, 0.8333, 0.1204], ["Si", 0.6667, 1.0, 0.1204], ["Si", 0.8333, 0.3333, 0.1204], ["Si", 0.0, 0.6667, 0.1204], ["Si", 0.0, 0.1667, 0.1204], ["C", 0.1667, 0.6667, 0.1355], ["C", 0.3333, 0.0, 0.1355], ["C", 0.1667, 0.1667, 0.1355], ["C", 0.3333, 0.5, 0.1355], ["C", 0.5, 0.8333, 0.1355], ["C", 0.5, 0.3333, 0.1355], ["C", 0.6667, 0.6667, 0.1355], ["C", 0.8333, 0.0, 0.1355], ["C", 0.6667, 0.1667, 0.1355], ["C", 0.8333, 0.5, 0.1355], ["C", 0.0, 0.8333, 0.1355], ["C", 0.0, 0.3333, 0.1355], ["Si", 0.1667, 0.6667, 0.1806], ["Si", 0.3333, 0.0, 0.1806], ["Si", 0.1667, 0.1667, 0.1806], ["Si", 0.3333, 0.5, 0.1806], ["Si", 0.5, 0.8333, 0.1806], ["Si", 0.5, 0.3333, 0.1806], ["Si", 0.6667, 0.6667, 0.1806], ["Si", 0.8333, 0.0, 0.1806], ["Si", 0.6667, 0.1667, 0.1806], ["Si", 0.8333, 0.5, 0.1806], ["Si", 0.0, 0.8333, 0.1806], ["Si", 0.0, 0.3333, 0.1806], ["C", 1.0, 0.5, 0.1955], ["C", 0.1667, 0.8333, 0.1955], ["C", 0.0, 0.0, 0.1955], ["C", 0.1667, 0.3333, 0.1955], ["C", 0.3333, 0.6667, 0.1955], ["C", 0.3333, 0.1667, 0.1955], ["C", 0.5, 0.5, 0.1955], ["C", 0.6667, 0.8333, 0.1955], ["C", 0.5, 1.0, 0.1955], ["C", 0.6667, 0.3333, 0.1955], ["C", 0.8333, 0.6667, 0.1955], ["C", 0.8333, 0.1667, 0.1955], ["Si", 1.0, 0.5, 0.2408], ["Si", 0.1667, 0.8333, 0.2408], ["Si", 0.0, 0.0, 0.2408], ["Si", 0.1667, 0.3333, 0.2408], ["Si", 0.3333, 0.6667, 0.2408], ["Si", 0.3333, 0.1667, 0.2408], ["Si", 0.5, 0.5, 0.2408], ["Si", 0.6667, 0.8333, 0.2408], ["Si", 0.5, 1.0, 0.2408], ["Si", 0.6667, 0.3333, 0.2408], ["Si", 0.8333, 0.6667, 0.2408], ["Si", 0.8333, 0.1667, 0.2408], ["C", 0.1667, 0.6667, 0.2559], ["C", 0.3333, 0.0, 0.2559], ["C", 0.1667, 0.1667, 0.2559], ["C", 0.3333, 0.5, 0.2559], ["C", 0.5, 0.8333, 0.2559], ["C", 0.5, 0.3333, 0.2559], ["C", 0.6667, 0.6667, 0.2559], ["C", 0.8333, 0.0, 0.2559], ["C", 0.6667, 0.1667, 0.2559], ["C", 0.8333, 0.5, 0.2559], ["C", 0.0, 0.8333, 0.2559], ["C", 0.0, 0.3333, 0.2559], ["H", 0.1667, 0.6667, 0.2815], ["H", 0.3333, 0.0, 0.2815], ["H", 0.1667, 0.1667, 0.2815], ["H", 0.3333, 0.5, 0.2815], ["H", 0.5, 0.8333, 0.2815], ["H", 0.5, 0.3333, 0.2815], ["H", 0.6667, 0.6667, 0.2815], ["H", 0.8333, 0.0, 0.2815], ["H", 0.6667, 0.1667, 0.2815], ["H", 0.8333, 0.5, 0.2815], ["H", 0.0, 0.8333, 0.2815], ["H", 0.0, 0.3333, 0.2815], ["O", 0.985, 0.5037, 0.6925], ["O", 0.674, 0.8249, 0.8011], ["O", 0.4392, 0.7072, 0.9128], ["Hf", 0.055, 0.5073, 0.8546], ["Hf", 0.6853, 0.1781, 0.7292], ["Hf", 0.232, 0.996, 0.732], ["O", 0.1655, 0.5688, 0.7377], ["O", 0.931, 0.9796, 0.8553], ["O", 0.9232, 0.7944, 0.9048], ["O", 0.5926, 0.9921, 0.7564], ["O", 0.8809, 0.4145, 0.8165], ["O", 0.6698, 0.5295, 0.8036], ["O", 0.5265, 0.0803, 0.8334], ["O", 0.627, 0.622, 0.8911], ["O", 0.5883, 0.2672, 0.7511], ["O", 0.0566, 0.5079, 0.9062], ["Hf", 0.0053, 0.1812, 0.7285], ["Hf", 0.0314, 0.8579, 0.8618], ["O", 0.3679, 0.8273, 0.8112], ["O", 0.298, 0.6406, 0.963], ["O", 0.8799, 0.9908, 0.7547], ["Hf", 0.2451, 0.6746, 0.7806], ["O", 0.8444, 0.6857, 0.9605], ["Hf", 0.5591, 0.6156, 0.7876], ["O", 0.7993, 0.0962, 0.8194], ["Ga", 0.4558, 0.8446, 0.7259], ["Hf", 0.0299, 0.6487, 0.7273], ["O", 0.943, 0.8106, 0.814], ["Hf", 0.8336, 0.829, 0.7228], ["O", 0.4245, 0.5502, 0.8239], ["Hf", 0.8754, 0.59, 0.802], ["O", 0.3302, 0.1373, 0.6953], ["O", 0.7483, 0.2085, 0.8923], ["O", 0.1816, 0.3388, 0.9578], ["Hf", 0.5858, 0.961, 0.8062], ["Hf", 0.634, 0.4527, 0.7303], ["O", 0.1675, 0.1423, 0.7432], ["O", 0.239, 0.9559, 0.8459], ["Hf", 0.848, 0.1112, 0.8738], ["O", 0.6851, 0.6612, 0.7467], ["O", 0.8342, 0.5261, 0.7503], ["Ga", 0.0905, 0.1555, 0.9332], ["O", 0.672, 0.3336, 0.6945], ["O", 0.9927, 0.0034, 0.9601], ["Hf", 0.8916, 0.9614, 0.8054], ["Ga", 0.3335, 0.2695, 0.8792], ["O", 0.3655, 0.6797, 0.6947], ["O", 0.8303, 0.6592, 0.6944], ["Hf", 0.9983, 0.6717, 0.9283], ["O", 0.4871, 0.4872, 0.6964], ["O", 0.8021, 0.49, 0.9149], ["O", 0.67, 0.3162, 0.96], ["O", 0.1493, 0.5049, 0.8106], ["Hf", 0.3615, 0.8658, 0.8623], ["O", 0.9892, 0.22, 0.9101], ["O", 0.4591, 0.9769, 0.9023], ["O", 0.0661, 0.1655, 0.8037], ["O", 0.4306, 0.4277, 0.7576], ["O", 0.3197, 0.4316, 0.8908], ["O", 0.3035, 0.8553, 0.7457], ["O", 0.9882, 0.0128, 0.6941], ["O", 0.7291, 0.933, 0.9071], ["Hf", 0.3181, 0.0164, 0.9273], ["Hf", 0.9767, 0.3031, 0.7996], ["O", 0.188, 0.1013, 0.9026], ["O", 0.1634, 0.8372, 0.9598], ["O", 0.1748, 0.8259, 0.8988], ["Ga", 0.3796, 0.1054, 0.821], ["O", 0.6796, 0.8385, 0.6948], ["O", 0.0229, 0.842, 0.7392], ["O", 0.1551, 0.3518, 0.7598], ["Ga", 0.6063, 0.4059, 0.9295], ["Hf", 0.4725, 0.6387, 0.8669], ["O", 0.2676, 0.6464, 0.8657], ["O", 0.4316, 0.6835, 0.7562], ["O", 0.5238, 0.0055, 0.6961], ["O", 0.0, 0.3007, 0.8513], ["O", 0.1633, 0.3378, 0.6949], ["Hf", 0.2485, 0.5232, 0.9243], ["O", 0.5407, 0.507, 0.9571], ["O", 0.5488, 0.8516, 0.8537], ["O", 0.4806, 0.983, 0.9603], ["Hf", 0.2645, 0.2555, 0.7839], ["O", 0.4684, 0.2566, 0.9051], ["O", 0.6453, 0.8251, 0.9617], ["Hf", 0.3121, 0.4991, 0.7262], ["O", 0.8408, 0.1713, 0.6953], ["O", 0.3434, 0.2507, 0.8347], ["Ga", 0.5552, 0.901, 0.9293], ["O", 0.3224, 0.1488, 0.9618], ["O", 0.3135, 0.0948, 0.7801], ["Hf", 0.8532, 0.3229, 0.9289], ["O", 0.9909, 0.5111, 0.9619], ["O", 0.8279, 0.1765, 0.9619], ["O", 0.9795, 0.648, 0.8511], ["O", 0.1643, 0.8261, 0.6937], ["Hf", 0.7369, 0.758, 0.9252], ["O", 0.8722, 0.2431, 0.7553], ["O", 0.0678, 0.6828, 0.7788]]}, "definitions": "The barrier for holes is the channel's valence edge less the insulator's, and that for electrons is the insulator's conduction edge less the channel's. By our own rule, the glass's valence edge passes over one filled level for every 20 anions, which in oxides usually puts it 0.2 to 0.7 eV under the highest, and with nitrogen can put it further. Its conduction edge passes over up to as many empty levels that are spread over fewer than ten atoms.", "run_times": ["r²SCAN and HSE06 on the channel's crystal (8 atoms): 8 s on 16 vCPUs (Intel Xeon).", "melt, quench and vibrations of the glass with PET-MAD, 6 runs (116 atoms): 2,748 to 3,529 s each on 4 vCPUs (AMD EPYC).", "r²SCAN relaxation of the glass in the DFT code, 6 runs (116 atoms): 183 to 1,103 s each on 16 vCPUs (AMD EPYC).", "levels of the glass in the DFT code, once with HSE06 and twice with dielectric-dependent PBE0, 6 runs (116 atoms): 951 to 1,694 s each on 16 vCPUs (AMD EPYC).", "melt and quench of the insulator on the channel with PET-MAD, 10 runs (267 atoms): 1,238 to 2,472 s each on 16 vCPUs (AMD EPYC).", "r²SCAN relaxation of the stack in the DFT code, 10 runs (363 atoms): 192 to 507 s each on 16 vCPUs (AMD EPYC)."]}